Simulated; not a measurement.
{"formula": "ScTaS4", "space_group": "P2/m", "property": "band gap", "method": {"name": "HSE06, without phonons or spin–orbit coupling, but for the values that name the coupling", "program": "dft"}, "notes": ["The change that spin–orbit coupling makes to the gap is from HSE06 made self-consistent with it.", "Coordinates of k are in the reciprocal axes of the conventional cell."], "values": {"band_gap_eV": 0.73, "gap_type": "indirect", "valence_top_at": "Γ", "conduction_bottom_at": "zone-boundary point k = (0, 0, 0.5)", "least_direct_gap_eV": 0.84, "least_direct_gap_at": "Γ", "band_gap_with_spin_orbit_eV": 0.69, "least_direct_gap_with_spin_orbit_eV": 0.8}, "structure": {"cell": {"a": 6.214, "b": 3.538, "c": 5.781, "beta": 90.02}, "sites": [["Sc", "1a", 0, 0, 0], ["Ta", "1e", 0.5, 0.5, 0], ["S", "2m", 0.3451, 0, 0.2476], ["S", "2n", 0.1837, 0.5, 0.755]], "relaxed_in": "r²SCAN+rVV10", "starting_structure": "a calculated one from the Alexandria database"}, "ground_state": {"method": "r²SCAN+rVV10", "program": "dft", "energy_above_hull_meV_per_atom": 18, "band_gap_eV": 0.31, "band_gap_with_spin_orbit_eV": 0.28, "magnetic_order": "none"}, "notes_on_the_results": {"on_the_method": {"known_error": "In our tests on 27 semiconductors to which it gave under 1 eV, HSE06 missed the measured gap by 0.2 eV on average."}}, "run_times": {"this_property": ["HSE06 single point with band energies, 2 runs (6 atoms): 9 s (45 k-points, bands at 1 k-point) and 15 s (128 k-points, bands at 6 k-points) on 16 vCPUs (AMD EPYC).", "HSE06 single point (6 atoms, 128 k-points): 41 s on 16 vCPUs (AMD EPYC).", "HSE06+SOC single point with band energies (6 atoms, 45 k-points, bands at 1 k-point): 44 s on 16 vCPUs (AMD EPYC).", "Together these used 29 vCPU-minutes."]}}